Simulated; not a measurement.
{"formula": "NaBaZr2F11", "space_group": "I4_1/a", "property": "band gap", "method": {"name": "HSE06, without phonons or spin–orbit coupling, but for the values that name the coupling", "program": "dft"}, "structure": {"origin_choice": 2, "cell": {"a": 8.233, "c": 23.578}, "sites": [["Na", "8e", 0, 0.25, 0.0105], ["Ba", "8e", 0, 0.25, 0.5364], ["Zr", "16f", 0.1395, 0.0357, 0.8747], ["F", "8e", 0, 0.25, 0.3769], ["F", "16f", 0.0693, 0.0462, 0.0759], ["F", "16f", 0.0724, 0.0377, 0.1766], ["F", "16f", 0.1142, 0.4393, 0.4533], ["F", "16f", 0.1114, 0.4316, 0.2984], ["F", "16f", 0.1162, 0.442, 0.6252]], "relaxed_in": "r²SCAN", "starting_structure": "a measured one from the Crystallography Open Database"}, "values": {"band_gap_eV": 8.25, "gap_type": "direct", "valence_top_at": "Γ", "conduction_bottom_at": "Γ", "least_direct_gap_eV": 8.25, "band_gap_with_spin_orbit_eV": 8.25}, "ground_state": {"method": "r²SCAN", "program": "dft", "energy_above_hull_meV_per_atom": 0, "band_gap_eV": 6.67, "magnetic_order": "none"}, "notes_on_the_results": {"notes": ["Spin–orbit coupling doesn't change the gap in r²SCAN on this structure, and so is taken not to change HSE06's."], "on_the_method": {"known_error": "In our tests on 19 halides to which it gave over 6 eV, HSE06 was 2 eV narrower than the measured gap on average."}}, "run_times": {"this_property": ["HSE06 single point with band energies (60 atoms, 9 k-points, bands at 4 k-points): 38 s on 32 vCPUs (AMD EPYC).", "r²SCAN+SOC single point with band energies (60 atoms, 16 k-points, with a search for the band edges over many further k-points): 74 s on 16 vCPUs (Intel Xeon).", "Together these used 40 vCPU-minutes.", "Of these, the runs added for a study of the band edges with spin–orbit coupling (methods run: r²SCAN+SOC) used 20 vCPU-minutes.", "A calculation may also rest on runs that weren't added for it."]}}